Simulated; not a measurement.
{"formula": "LaY2Al6", "space_group": "P6/mmm", "property": "orbital make-up of the electronic states", "method": {"name": "r²SCAN, with Löwdin's projections of the states", "program": "our DFT code", "known_error": "In our tests on 61 crystals, our DFT code and VASP agreed within 0.05 eV on a centre and 1 point on a share nine times in ten, but another choice of orbitals often changes a share by 10 to 60% of itself, and typically moves a centre by 0.1 eV, or by 0.3 for an early metal's d and 0.7 for a metal's p."}, "notes": ["Our DFT code projects the states on free atoms' orbitals, made orthogonal by Löwdin's method, and our own script averages over energy, so counts and shares are approximate.", "A shell's centre is the mean energy of the middle 80% of its filled states, over all its element's atoms, and its marks are the means around their 10% and 90% points. Its count includes its share of the bonds, so a formally empty shell has one too.", "Energies are from the Fermi level, and states are counted down to −12 eV, or −17 for La 5d, Y 4d and Al 3p. A shell may have gaps between its marks, so its centre is a mean and needn't be a level. Weight in a distant band can pull a mark far out, and the centre too.", "Densities of states are of both spins, and are converged to about 5%, except beside narrow peaks and in dips. Those at the Fermi level are averaged over about 0.1 eV, so beside a steep edge they take in its tail.", "The rest of the states lies in shells that aren't named, such as most elements' outer s, or in no orbital, as between the atoms. Most metals' empty p shells aren't projected on, so their neighbours' counts and shares take in part of that weight.", "The d shells of La and Y are wide enough to take in part of the neighbours' states, so their weight in the filled states and at the Fermi level can be too high.", "The f shell of La is empty in the free atom, so its count is mixed in from other states, and its weight in the filled states and at the Fermi level depends much on the projection."], "values": {"filled_shells": {"La 5d": {"electrons_per_atom": 2.6, "centre_eV": -2.03, "lower_mark_eV": -5.8, "upper_mark_eV": -0.3}, "La 4f": {"electrons_per_atom": 0.1, "centre_eV": -1.58, "lower_mark_eV": -4.2, "upper_mark_eV": -0.2}, "Y 4d": {"electrons_per_atom": 2.2, "centre_eV": -1.94, "lower_mark_eV": -5.6, "upper_mark_eV": -0.3}, "Al 3p": {"electrons_per_atom": 2.2, "centre_eV": -2.62, "lower_mark_eV": -6.2, "upper_mark_eV": -0.7}}, "states_at_the_fermi_level_per_eV_per_atom": 0.45, "mean_states_per_eV_per_atom_in_ranges_from_the_fermi_level": {"−1.5 to 0 eV": 0.54, "−0.3 to 0 eV": 0.44, "0 to 0.3 eV": 0.38, "0 to 1.5 eV": 0.44}, "shares_at_the_fermi_level_percent": {"Y 4d": 37, "Al 3p": 35, "La 5d": 19, "La 4f": 2, "the rest": 7}, "states_at_the_fermi_level_per_eV_per_atom_of_its_element": {"La 5d": 0.76, "La 4f": 0.08, "Y 4d": 0.75, "Al 3p": 0.24}}, "structure": {"cell": {"a": 7.908, "c": 3.68}, "sites": [["La", "1a", 0, 0, 0], ["Y", "2c", "1/3", "2/3", 0], ["Al", "6k", 0.3364, 0, 0.5]], "relaxed_in": "r²SCAN", "starting_structure": "a calculated one from the Alexandria database"}, "ground_state": {"method": "r²SCAN", "program": "our DFT code", "energy_above_hull_meV_per_atom": 56, "magnetic_order": "none"}, "notes_on_the_results": {"notes": ["Within 1.5 eV of the Fermi level the density of states, per eV and atom and averaged over about 0.1 eV, is highest (0.68) at −0.60 eV. It stays above half of that from −2.73 to +0.23 eV, which reaches beyond those 1.5 eV. Within 1.5 eV of the Fermi level it is lowest (0.30) at +0.50 eV."]}, "run_times": {"this_property": ["Our DFT code, r²SCAN single point with density of states (9 atoms, 250 k-points, 1,800-point k-mesh for the density of states): 10 s on 16 vCPUs (AMD EPYC)."]}}